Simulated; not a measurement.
{"formula": "SmNiIn", "space_group": "P-62m", "property": "relaxed structure and formation energy", "method": {"name": "r²SCAN", "program": "our DFT code", "known_error": "On compounds of trivalent lanthanides with 4f in the core in our tests, it missed measured volumes by 1.5% and five formation enthalpies by 0.1 eV per atom on average. Its competing phases and elements may have used one too. Put on one zero, their energies agreed within 0.13 meV per atom in nine of ten, but about one magnetic run in fifty ended in another state."}, "notes": ["A learned potential took the relaxation's first steps, and DFT finished it. No distortion of lower symmetry was looked for, except any that an order of spins or orbitals brings, so the crystal may be unstable against one.", "The hull is built from a list of measured and predicted phases of these elements, in the same method. Most of those were relaxed by a learned potential and then loosely by DFT, which in a few left the potential's cell as it was.", "The states at the Fermi level are averaged over about 0.1 eV.", "A label such as Ni1 counts that element's sites, in the structure's order.", "Sm is calculated as trivalent, with its 4f electrons held in the core, so their moment and levels are left out. Its PAW file is pslibrary's, regenerated with an added f projector that was set by agreement with VASP.", "Holding 4f in the core leaves false steps in formation energy from one lanthanide to the next. The energy above the hull mostly cancels these steps. A frozen 4f shell overstates the lanthanides' contraction. In our r²SCAN tests against measured cells, insulators' volumes were typically 2% too large with Pr or Nd and 1 to 2% too small with Dy to Tm, against 0.5% too large with Y, La or Lu."], "caution": "Some of these results are doubtful; see the notes after them.", "values": {"formation_energy_eV_per_atom": -0.532, "energy_above_hull_meV_per_atom": 3, "band_gap_eV": 0.0, "states_at_fermi_level_per_eV_per_atom": 0.94, "unenhanced_sommerfeld_coefficient_mJ_per_K2_per_mol_of_atoms": 2.23, "density_g_per_cm3": 8.64, "volume_Å3_per_atom": 20.75, "magnetic_order_without_4f_moments": "none", "dimensions_of_bonding": 3, "is_polar": false, "nearest_neighbours_Å": {"Ni–In": 2.68, "Sm–Ni": 2.97}, "neighbours": {"Sm": "5 Ni (4 at 2.97 and 1 at 3.08 Å) and 6 In (2 at 3.18 and 4 at 3.32 Å)", "Ni1": "6 In at 2.68 Å and 3 Sm at 3.08 Å", "Ni2": "3 In at 2.85 Å and 6 Sm at 2.97 Å", "In": "4 Ni (2 at 2.68 and 2 at 2.85 Å), 6 Sm (2 at 3.18 and 4 at 3.32 Å) and 2 In at 3.20 Å"}, "shortest_distances_of_other_pairs_Å": {"Sm–Sm": 3.88, "Ni–Ni": 3.89}, "lowest_mixture_of_other_formulas": [{"formula": "Sm3Ni2In4", "space_group": "P-6", "share_of_atoms": 0.5, "formation_energy_eV_per_atom": -0.583, "structure_is_by_analogy": true}, {"formula": "Sm2Ni2In", "space_group": "Cmmm", "share_of_atoms": 0.278, "formation_energy_eV_per_atom": -0.508, "structure_is_from": "the Materials Project"}, {"formula": "SmNi2In", "space_group": "Pmma", "share_of_atoms": 0.222, "formation_energy_eV_per_atom": -0.459, "structure_is_by_analogy": true}], "energy_above_that_mixture_meV_per_atom": 3}, "structure": {"cell": {"a": 7.445, "c": 3.89}, "sites": [["Sm", "3f", 0.4142, 0, 0], ["Ni", "1a", 0, 0, 0], ["Ni", "2d", "1/3", "2/3", 0.5], ["In", "3g", 0.7519, 0, 0.5]], "relaxed_in": "r²SCAN", "before_relaxation": {"source": "a calculated one from the Materials Project", "space_group": "P-62m", "cell": {"a": 7.498, "c": 3.843}, "sites": [["Sm", "3f", 0.4145, 0, 0], ["Ni", "1a", 0, 0, 0], ["Ni", "2d", "1/3", "2/3", 0.5], ["In", "3g", 0.7504, 0, 0.5]]}}, "notes_on_the_results": {"notes": ["The formation energy is relative to rhombohedral Sm, ferromagnetic fcc Ni and tetragonal In.", "Learned potentials relaxed some other structures of this formula and put them higher, and DFT didn't calculate them, so one may still be lower. The nearest is in space group Pnma, and is estimated to lie about 15 meV per atom higher.", "The relaxed crystal is itself among the listed phases, one from the Materials Project, and the Materials Project or the COD lists a sample in its space group.", "No lower state came from starting with parallel spins."]}, "run_times": {"relaxation_and_ground_state": ["Our DFT code, r²SCAN single point, 5 runs (9 atoms): from 12 s (225 k-points, light settings) to 24 s (225 k-points, spin-polarised, light settings) on 4 vCPUs (AMD EPYC), summing to 1.7 min.", "Our DFT code, r²SCAN relaxation (9 atoms, 250 k-points, 4 steps): 24 s on 4 vCPUs (AMD EPYC).", "Our DFT code, r²SCAN single point with band energies (9 atoms, 270 k-points, bands at 128 k-points): 10 s on 16 vCPUs (AMD EPYC).", "Together these used 11 vCPU-minutes."]}}